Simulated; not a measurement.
{"formula": "TiOs3Be8", "space_group": "P3m1", "property": "relaxed structure and formation energy", "method": {"name": "r²SCAN", "program": "dft", "known_error": "On alloys and other crystals with few anions or none in our tests, it missed measured formation enthalpies by 0.05 eV per atom and volumes by 1.5% on average. Its competing phases and elements may have used any of our builds. Put on one zero, their energies agreed within 0.13 meV per atom in nine of ten, but about one magnetic run in fifty ended in another state."}, "notes": ["A learned potential took the relaxation's first steps, and DFT finished it. No distortion of lower symmetry was looked for, except any that an order of spins or orbitals brings, so the crystal may be unstable against one.", "The values with spin–orbit coupling rest on a further run, with no atom moved. All the others leave it out.", "The hull is built from a list of measured and predicted phases of these elements, in the same method. Most of those were relaxed by a learned potential and then loosely by DFT, which in a few left the potential's cell as it was.", "In our tests the cohesive energies of 22 transition metals missed by 0.4 eV per atom on average, and a compound carries its elements' errors in proportion.", "The states at the Fermi level are averaged over about 0.1 eV.", "A label such as Os1 counts that element's sites, in the structure's order.", "The formation energy is relative to ω-Ti (lower in r²SCAN than its usual form), hcp Os and hcp Be.", "Our list of phases has no other structure of this formula, so none was compared."], "values": {"formation_energy_eV_per_atom": -0.44, "energy_above_hull_meV_per_atom": 17, "cohesive_energy_eV_per_atom": 5.39, "band_gap_eV": 0.0, "states_at_fermi_level_per_eV_per_atom": 0.36, "unenhanced_sommerfeld_coefficient_mJ_per_K2_per_mol_of_atoms": 0.86, "density_g_per_cm3": 9.84, "volume_Å3_per_atom": 9.71, "magnetic_order": "none", "formation_energy_with_spin_orbit_eV_per_atom": -0.437, "band_gap_with_spin_orbit_eV": 0.0, "states_at_fermi_level_with_spin_orbit_per_eV_per_atom": 0.36, "dimensions_of_bonding": 3, "is_polar": true, "nearest_neighbours_Å": {"Be–Be": 2.12, "Os–Be": 2.5, "Ti–Be": 2.56}, "neighbours": {"Ti": "12 Be (3 at 2.56, 6 at 2.57 and 3 at 2.60 Å) and 4 Os (1 at 2.60 and 3 at 2.66 Å)", "Os1": "12 Be (6 at 2.50 and 6 at 2.56 Å), 1 Ti at 2.60 Å and 3 Os at 2.68 Å", "Os2": "12 Be (3 at 2.50, 6 at 2.53 and 3 at 2.55 Å) and 4 Os (3 at 2.68 and 1 at 2.70 Å)", "Os3": "12 Be (3 at 2.54, 3 at 2.55 and 6 at 2.59 Å), 3 Ti at 2.66 Å and 1 Os at 2.70 Å", "Be1": "6 Be (3 at 2.15 and 3 at 2.16 Å) and 6 Os (3 at 2.55 and 3 at 2.56 Å) [icosahedron]", "Be2": "6 Be (3 at 2.19 and 3 at 2.26 Å), 3 Os at 2.54 Å and 3 Ti at 2.56 Å [icosahedron]", "Be3": "6 Be at 2.12 to 2.26 Å, 4 Os (3 at 2.50 and 1 at 2.55 Å) and 2 Ti at 2.57 Å [icosahedron]", "Be4": "6 Be (3 at 2.15 and 3 at 2.19 Å), 5 Os (2 at 2.53, 1 at 2.56 and 2 at 2.59 Å) and 1 Ti at 2.60 Å [icosahedron]"}, "lowest_mixture_of_other_formulas": [{"formula": "TiOsBe4", "space_group": "F-43m", "share_of_atoms": 0.5, "formation_energy_eV_per_atom": -0.587, "structure_is_from": "OQMD"}, {"formula": "Os2Be3", "space_group": "P4/mbm", "share_of_atoms": 0.278, "formation_energy_eV_per_atom": -0.323, "structure_is_from": "Alexandria"}, {"formula": "OsBe3", "space_group": "Pmmn", "share_of_atoms": 0.222, "formation_energy_eV_per_atom": -0.333, "structure_is_from": "our own calculations"}], "energy_above_that_mixture_meV_per_atom": 17}, "structure": {"cell": {"a": 4.346, "c": 7.127}, "sites": [["Ti", "1a", 0, 0, 0], ["Os", "1a", 0, 0, 0.3651], ["Os", "1b", "1/3", "2/3", 0.4978], ["Os", "1b", "1/3", "2/3", 0.8769], ["Be", "1c", "2/3", "1/3", 0.4348], ["Be", "1c", "2/3", "1/3", 0.9306], ["Be", "3d", 0.496, 0.504, 0.1913], ["Be", "3d", 0.8348, 0.1652, 0.679]], "relaxed_in": "r²SCAN", "before_relaxation": {"source": "a calculated one from the Alexandria database", "space_group": "P3m1", "cell": {"a": 4.362, "c": 7.16}, "sites": [["Ti", "1a", 0, 0, 0], ["Os", "1a", 0, 0, 0.3628], ["Os", "1b", "1/3", "2/3", 0.4988], ["Os", "1b", "1/3", "2/3", 0.8754], ["Be", "1c", "2/3", "1/3", 0.4336], ["Be", "1c", "2/3", "1/3", 0.9297], ["Be", "3d", 0.4966, 0.5034, 0.1897], ["Be", "3d", 0.8343, 0.1657, 0.6784]]}}, "notes_on_the_results": {"notes": ["The relaxed crystal is itself among the listed phases, one from Alexandria.", "No lower state came from starting with parallel or opposed spins."]}, "run_times": {"relaxation_and_ground_state": ["The learned potential PET-MAD, first guess at the structure, which DFT may not use (12 atoms): 16 s on 4 vCPUs (Intel Xeon).", "r²SCAN single point, 9 runs (12 atoms): from 9 s (320 k-points, light settings) to 30 s (972 k-points) on 4 vCPUs (Intel Xeon), summing to 2.7 min.", "r²SCAN single point, 4 runs (24 atoms, spin-polarised, light settings): from 14 s (192 k-points) to 39 s (256 k-points) on 16 vCPUs (Intel Xeon), summing to 1.9 min.", "r²SCAN relaxation (12 atoms, 450 k-points, 7 steps): 12 s on 16 vCPUs (Intel Xeon).", "r²SCAN single point with band energies (12 atoms, 450 k-points, bands at 237 k-points): 10 s on 16 vCPUs (Intel Xeon).", "r²SCAN single point with density of states (12 atoms, 196 k-points, 1,568-point k-mesh for the density of states): 6 s on 16 vCPUs (Intel Xeon).", "r²SCAN+SOC single point with density of states (12 atoms, 196 k-points, 1,568-point k-mesh for the density of states): 22 s on 16 vCPUs (Intel Xeon).", "Together these used 55 vCPU-minutes."]}}